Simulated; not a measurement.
{"formula": "K2CeNpTe4", "space_group": "P2/m", "property": "Mössbauer parameters", "of": {"nucleus": "237Np"}, "method": {"name": "r²SCAN+rVV10", "program": "dft", "known_error": "In our tests its isomer shifts missed 6 measured ones by 6 mm/s on average, of a range of 92."}, "notes": ["The parameters are for atoms at rest. They are calculated with harder PAW data than usual. Velocities are for the γ ray of 59.54 keV. The coupling is eQVzz, for the ground level's tabulated quadrupole moment Q of +3886 mb (Stone, IAEA, INDC(NDS)-0833, 2021).", "The isomer shift is against NpAl₂, from the density at the nucleus by a straight line that is fitted to the measured shifts of 6 sites. So few sites, of which only one is in a metal, make the known error itself unsure. The one of Np(VI) was missed by 16 mm/s when it was left out of the fit. We haven't compared this nucleus's calculated couplings with measured ones.", "Spin–orbit coupling is left out, which can move the gradients at and beside Ce, Np and Te. In our tests it moved some heavy elements' by next to nothing, and Bi's in Bi₂Se₃ by over half.", "The gradients are those of the magnetic state, whose order, uneven filling of the orbitals or slight distortion can give a site a gradient or an asymmetry that the structure's symmetry forbids.", "The remaining notes are on the crystal's structure and ground state.", "r²SCAN leaves the 4f electron of trivalent Ce at the Fermi level, which can make an insulator a metal. A partly filled 4f shell has several states in r²SCAN, and a calculation can end in one that is up to 0.1 eV per atom above the lowest.", "A partly filled 5f shell has several states in r²SCAN, and a calculation can end in one that is up to 0.1 eV per atom above the lowest, with another gap and another ranking of the magnetic orders.", "The ground state's moments on neptunium are the spins alone, without the orbital moments that spin–orbit coupling brings. The real moments on neptunium, and their order, may be quite different, or they may vanish.", "The ground state's two gaps alone don't show whether spin–orbit coupling has inverted the bands.", "With spin–orbit coupling a gap in r²SCAN+rVV10 is usually too narrow, unless the bands are inverted, so it needn't be nearer the real one than the gap without.", "r²SCAN+rVV10 can choose the wrong magnetic order, or give one to a crystal that really has none."], "caution": "The crystal's structure or ground state is in some doubt; see the notes after the results.", "structure": {"cell": {"a": 7.99, "b": 4.622, "c": 8.508, "beta": 108.32}, "sites": [["K", "1a", 0, 0, 0], ["K", "1e", 0.5, 0.5, 0], ["Ce", "1f", 0, 0.5, 0.5], ["Np", "1g", 0.5, 0, 0.5], ["Te", "2m", 0.2418, 0, 0.7184], ["Te", "2n", 0.2639, 0.5, 0.2832]], "relaxed_in": "r²SCAN+rVV10", "starting_structure": "a calculated one from the Alexandria database"}, "values": {"sites": {"Np": {"isomer_shift_mm_per_s": 25, "quadrupole_coupling_mm_per_s": null}}}, "ground_state": {"method": "r²SCAN+rVV10", "program": "dft", "energy_above_hull_meV_per_atom": 0, "magnetic_order": "antiferromagnetic"}, "notes_on_the_results": {"notes": ["At Np the calculation gives a quadrupole coupling eQVzz of +6.49 mm/s, from Vzz = +3.32 at 51° to its shortest bond (to Te) and η = 0.57, with Vzz in 10²¹ V/m².", "No quadrupole coupling is given as a value, since the f shell may be partly filled, and this calculation can't be relied on for which of its orbitals are filled.", "No hyperfine field is given, since at Np it usually comes mostly from the 5f electrons' orbital moment, which needs spin–orbit coupling.", "The remaining notes are on the crystal's structure and ground state.", "Beside the open 4f shell of trivalent Ce, the gap in r²SCAN+rVV10 usually opens at the 4f levels, and one of this size was typically a third of HSE06's in our tests."]}, "run_times": {"this_property": ["r²SCAN+rVV10 single point with electric field gradients, with its SCF unconverged (16 atoms, 72 k-points, spin-polarised, 800 eV cutoff): 38 min on 16 vCPUs (Intel Xeon).", "r²SCAN+rVV10 single point with electric field gradients (16 atoms, 72 k-points, spin-polarised, 800 eV cutoff): 47 min on 32 vCPUs (Intel Xeon).", "Together these used 35 vCPU-hours."]}}